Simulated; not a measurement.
{"formula": "La2PdInO6", "space_group": "P2_1/c", "property": "magnetic ordering temperature, exchange couplings and magnons", "method": {"name": "r²SCAN fit to collinear orders' energies, with a classical Monte Carlo", "program": "The DFT code and UppASD 6.0.2", "known_error": "On insulators in our tests, it came within a quarter of the measured ordering temperature for 8 of 17, and was mostly too high."}, "notes": ["These values belong to the calculated collinear order, which may well not be the real one, and another order would have others.", "The couplings are from the energies of collinear orders, with the relaxed crystal held. 17 runs were made, in cells of up to 40 atoms. The k-meshes have 36 to 72 points.", "The model leaves out anisotropy, which can hold a collinear order against a small gain.", "The Curie–Weiss temperature is much rougher than an ordering temperature, and can have the wrong sign where couplings compete.", "A coupling's neighbours are the number of such pairs that an atom of its first site has, on average.", "With the same couplings, quantum spins S would have mean-field and Curie–Weiss temperatures (S + 1)/S times as large as these classical ones.", "The remaining notes are on the crystal's structure and ground state.", "r²SCAN can choose the wrong magnetic order, or give one to a crystal that really has none."], "caution": "Some of these results are doubtful; see the notes after them.", "structure": {"cell": {"a": 5.65, "b": 6.06, "c": 9.756, "beta": 125.12}, "sites": [["La", "4e", 0.2324, 0.0683, 0.7511], ["Pd", "2a", 0, 0, 0], ["In", "2d", 0.5, 0, 0.5], ["O", "4e", 0.1397, 0.1851, 0.4418], ["O", "4e", 0.2497, 0.6895, 0.4495], ["O", "4e", 0.35, 0.0374, 0.2411]], "relaxed_in": "r²SCAN", "starting_structure": "a calculated one from the Alexandria database"}, "values": {"neel_temperature_K": null, "mean_field_temperature_K": null, "curie_weiss_temperature_K": -26, "model_keeps_the_order": false, "magnon_bandwidth_meV": null, "mean_spins_with_what_they_induce_μB": {"Pd": 1.0}, "chief_couplings": [{"pair": "Pd–Pd", "distance_Å": 5.65, "neighbours": 2, "spins": "opposed", "J_meV": -0.59}, {"pair": "Pd–Pd", "distance_Å": 5.74, "neighbours": 4, "spins": "half opposed", "J_meV": 0.31}, {"pair": "Pd–Pd", "distance_Å": 5.76, "neighbours": 4, "spins": "half opposed", "J_meV": 0.54}, {"pair": "Pd–Pd", "distance_Å": 6.06, "neighbours": 2, "spins": "opposed", "J_meV": -4.87}, {"pair": "Pd–Pd", "distance_Å": 7.98, "neighbours": 2, "spins": "parallel", "J_meV": -0.07}, {"pair": "Pd–Pd", "distance_Å": 8.29, "neighbours": 2, "spins": "parallel", "J_meV": 0.49}]}, "ground_state": {"method": "r²SCAN", "program": "dft", "energy_above_hull_meV_per_atom": 61, "magnetic_order": "antiferromagnetic"}, "notes_on_the_results": {"notes": ["They are fitted to E = −Σ J e·e over pairs of unit vectors, so a positive J favours parallel spins. There are 6 couplings, out to 8.3 Å, which take in those of longer bonds. The fit has no separate term for one bond within that reach, at 8.29 Å, so its coupling is either missing or taken in by others. The fit misses the energies by 0.01 meV per spin, where those energies span 13 meV per spin.", "All of one atom's couplings add up to: Pd +11.8 meV. In such a sum each counts as positive where it favours this order. In the model, parallel spins lie 9.2 meV per spin above this order, with the structure held.", "Cooled in UppASD, the model ends in a spiral or canted state, 0.13 meV per spin below this order. That gain is 2.2% of the cooled state's energy. In that state the Pd–Pd pairs at 5.76 Å that are opposed in this order have a mean cosine of 0.00, and the Pd–Pd pairs at 5.76 Å that are parallel in this order have a mean cosine of 0.00.", "In a classical Monte Carlo (UppASD) the cooled state orders at 20 K, against 47 K in mean field. Since that state isn't the collinear order that was calculated, neither of its temperatures is given as a value. In one direction the order has next to no stiffness, so the Monte Carlo's figure depends much on the shape of the sample that was simulated, and isn't given as a value.", "The remaining notes are on the crystal's structure and ground state.", "Without a U, the gap in r²SCAN of a compound with moments on an open d shell can be several times too narrow."]}, "run_times": {"this_property": ["r²SCAN single point, 17 runs (spin-polarised): from 12 s (20 atoms, 72 k-points) to 25 s (40 atoms, 36 k-points) on 16 vCPUs (AMD EPYC), summing to 5.3 min.", "UppASD, classical Heisenberg Monte Carlo temperature scan with the model's ground state (4 spins and 32 couplings per cell, supercells of some thousands of spins): 75 s on 16 vCPUs (AMD EPYC).", "Together these used 1.8 vCPU-hours."]}}